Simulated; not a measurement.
{"formula": "MnGa2AlS6", "space_group": "C2/c", "property": "refractive index and optical absorption", "method": {"name": "r²SCAN by independent particles, moved to HSE06's gap, without excitons, local fields, phonons or spin–orbit coupling", "program": "dft", "known_error": "We have no test on magnets, and in our tests on 54 other crystals with direct gaps over 1.2 eV, it missed the refractive index measured below the gap by 3% on average."}, "notes": ["HSE06 can hold up moments and open a false gap in a compound that is really a metal, as many with one d electron or a mixed valence are.", "The onsets share the error of HSE06's gap. In our tests on 44 magnetic insulators of 3d metals, HSE06 missed the measured gap, mostly an edge of absorption, by 0.7 eV on average, and was usually too wide.", "The remaining notes are on the crystal's structure and ground state.", "r²SCAN can choose the wrong magnetic order, or give one to a crystal that really has none."], "caution": "Some of these results are doubtful; see the notes after them.", "values": {"refractive_index_at_long_wavelengths": 2.86, "electronic_permittivity": 8.16, "refractive_index_at_589_nm": 2.91, "refractive_index_at_589_nm_by_polarisation": {"at 38° from c": 2.64, "along b": 2.84, "at 30° from a": 3.25}, "birefringence_at_long_wavelengths": 0.239, "birefringence_at_589_nm": 0.608, "abbe_number": null, "onset_of_direct_absorption_at_1_per_μm_eV": 1.02, "onset_above_band_gap_eV": 0.13, "onset_of_direct_absorption_at_10_per_μm_eV": 2.31, "direct_absorption_at_589_nm_per_μm": 8.5, "efficiency_of_an_ideal_solar_cell_0.5_μm_thick_by_direct_absorption_percent": 26.2}, "structure": {"cell": {"a": 11.513, "b": 10.565, "c": 6.351, "beta": 97.59}, "sites": [["Mn", "4e", 0, 0.0895, 0.25], ["Ga", "8f", 0.1827, 0.4074, 0.2937], ["Al", "4e", 0, 0.7428, 0.25], ["S", "8f", 0.1138, 0.0858, 0.6346], ["S", "8f", 0.1185, 0.2364, 0.098], ["S", "8f", 0.1281, 0.4089, 0.6247]], "relaxed_in": "r²SCAN", "starting_structure": "a calculated one from the Alexandria database"}, "ground_state": {"method": "r²SCAN", "program": "dft", "energy_above_hull_meV_per_atom": 66, "magnetic_order": "antiferromagnetic"}, "notes_on_the_results": {"notes": ["Every transition is moved up by 0.64 eV, which makes the least direct gap 1.00 eV, as in HSE06. The band gap in HSE06 is 0.90 eV, and without phonons nothing is absorbed between the two.", "The transition across r²SCAN's least direct gap is weak: its Kane energy 2|p|²/m is 0.12 eV, as a mean over polarisations. The first transition at that point whose mean Kane energy is 1 eV or more lies 1.99 eV higher.", "Some polarisation reaches 1 per μm at 1.00 eV, and at 1.13 eV all of them do, a spread of 0.13 eV. The first polarisation lies at 34° from a and the last along b, 90° apart.", "Up to 8 eV, the mean ε₂, smoothed by 0.1 eV, has a peak of 3.0 at 1.4 eV.", "Light of 589 nm lies above the direct gap, so the index there is the real part of a complex one, which we haven't tested and which can change fast with the wavelength. The mean index rises by 0.0034 from 656 to 486 nm, for an Abbe number of 557.3, which doesn't count, since the crystal absorbs at or near those wavelengths.", "Sunlight (AM1.5G) offers 52.1 mA/cm² above the band gap of 0.90 eV, of which a film 500 nm thick on a mirror, with no reflection at its front, absorbs 46.9 by direct transitions. With only the radiative loss of a perfect absorber with that gap, a film's efficiency would be 26.2%. That is as uncertain as the absorption near the edge.", "The shift exceeds the gap that it corrects, so the strength of the absorption near the edge is uncertain. Where that absorption is strong, the index is uncertain too, even at long wavelengths. In a magnet one shift for all transitions is crude, and those within an ion's own shell, which colour many such crystals, are missing.", "The remaining notes are on the crystal's structure and ground state.", "Without a U, the gap in r²SCAN of a compound with moments on an open d shell can be several times too narrow."]}, "run_times": {"this_property": ["HSE06 single point with band energies, 2 runs (40 atoms, 12 k-points, bands at 7 k-points, spin-polarised): 80 to 82 s each on 32 vCPUs (AMD EPYC).", "PBEsol+U single point, 2 runs (40 atoms, 4 k-points, spin-polarised): 12 to 14 s each on 4 vCPUs (AMD EPYC).", "PBEsol+U search for the lowest filling of the orbitals (40 atoms, 4 k-points, spin-polarised, light settings): 72 s on 4 vCPUs (AMD EPYC).", "r²SCAN single point with independent-particle optics (40 atoms, 120 k-points, 30-point k-mesh for the optics, 328 bands, k·p interpolation between the k-points, spin-polarised): 2.7 min on 16 vCPUs (AMD EPYC).", "r²SCAN single point with independent-particle optics (40 atoms, 120 k-points, 1 k-point for the optics, 68 empty bands, spin-polarised): 1.9 min on 16 vCPUs (AMD EPYC).", "Together these used 2.8 vCPU-hours."]}}